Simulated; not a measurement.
{"formula": "GaAl3P4", "space_group": "P-43m", "property": "a dopant's or impurity's charge states, levels and formation energy", "of": {"defect": "Hf on Ga's site"}, "series": ["Guests on Ga's site in GaAl3P4 (P-43m)", "Hf on Ga's site in different crystals"], "results": {"r²SCAN": {"method": {"name": "r²SCAN supercell at one k-point, searched from several starting structures in PBEsol, corrected for its size, and set against HSE06's band edges, with the energies of the states that are stable or nearly so from a larger supercell of 96 atoms", "program": "VASP 6.6.1 for the supercells and the alignment of the band edges, and our DFT code for the host's permittivities, gap in HSE06 and competing phases, with our own scripts for the search, the relaxations and the size correction", "known_error": "As it's run here, against 33 measured levels of 4d and 5d metals on a site (21 in Si or Ge), this method was 0.18 eV off on average, or 14% of the gap (35% at worst), and mostly too high, where guessing mid-gap is 26% off. Any that it didn't find in the gap (5) count as at its edge. That passed our mark. As it's run here, 16 levels of single donors were 0.12 eV from measured ones on average, or 39% of their mean depth. It gave no value for 4 more, which may be the harder ones. The tests of the method as it's run here weren't blind: the calculation, and our rules for which values count, were refined after results on those cases had been seen, though nothing was fitted to them. With earlier builds and no larger supercell, a blind test missed our pass mark on 20 donors, whose depths were 0.15 eV from measured ones on average (75% of the mean depth). Formation energies were checked only for 8 interstitial 3d metals in Si, and were 0.43 eV (16%) from measured ones on average, and mostly too low.", "formation_energies": "They are VASP's, all raised by 0.02 eV, which is our DFT code's difference from it on single points at a charge of +1, each with its own elements. That is because VASP's PAW files here are lighter."}, "values": {"host_band_gap_in_HSE06_eV": 2.31, "stable_charges": [1, 0], "further_charges_may_be_stable": true, "transition_levels": [{"charges": "+1/0", "rests_on": "the carrier's orbital in the distorted cell without it, which avoids self-interaction", "above_valence_band_eV": 1.86, "below_conduction_band_eV": 0.45, "kind": "electron localised at the defect"}], "formation_energy_with_fermi_level_at_valence_band_top_eV": {"+1": 0.89, "0": 2.75, "-1": 5.53}, "formation_energy_with_fermi_level_in_mid_gap_eV": 2.04, "growth_for_these_energies": {"favours_the_defect": "most", "chemical_potentials_from_elements_at_0_K_eV": {"Hf": -1.82, "Ga": 0.0}, "in_equilibrium_with": ["solid GaP from the Materials Project", "solid HfP from the Materials Project"]}, "unpaired_electrons": {"+1": 0, "0": 1}, "capture_of_a_carrier": {"charge_before": 0, "captures": "hole", "zero_phonon_line_eV": 1.86, "relaxation_energy_eV": 0.11, "mean_phonon_energy_meV": null, "huang_rhys_factor": null, "classical_barrier_to_nonradiative_capture_eV": null, "emission_peak_if_radiative_eV": 1.75, "emission_width_at_300_K_eV": 0.17}}, "bader_charges": {"method": "Bader's partition of r²SCAN's density in our DFT code, on VASP's structures and spins, in units of e. They are usually much smaller than formal charges.", "by_the_cell's_charge": {"+1": {"guest": 1.96, "atom_that_it_replaces": 0.93, "nearest_neighbours": [{"element": "P", "count": 4, "mean_charge": -1.99, "in_the_perfect_crystal": -1.89}]}}}, "second_code": {"method": "Our DFT code repeated the stable states in r²SCAN as single points on VASP's structures and spins, with its own PAW files and its own energies of the elements. It then searched each for a lower electronic state, with the spin free and the atoms held. The structures, the band edges, any change in a larger supercell and any hydrogen-like estimate are taken from the first calculation, so those aren't checked. For a localised carrier only the closed shell at its structure was repeated, since its energy is taken from that.", "levels_above_valence_band": {"(+1/0)": {"VASP_eV": 1.86, "dft_eV": 1.86, "difference_as_percent_of_the_gap": 0.2}}, "formation_energy_from_the_elements_in_mid_gap": {"VASP_eV": 0.2, "dft_eV": 0.22, "difference_as_percent": 11.1}, "search_by_charge": {"+1": "It found no state more than 0.05 eV lower."}}}, "HSE06": {"method": {"name": "HSE06 supercell at one k-point, with the atoms relaxed from where r²SCAN left them after a search in PBEsol, and corrected for its size, with r²SCAN's changes of energy in a larger supercell of 96 atoms", "program": "Our DFT code, after the semilocal runs in VASP 6.6.1, with our own scripts for the search, the relaxations and the size correction", "known_error": "As it's run here, against 33 measured levels of 4d and 5d metals on a site (21 in Si or Ge), this method was 0.12 eV off on average, or 10% of the gap (32% at worst), and mostly too high, where guessing mid-gap is 26% off. Any that it didn't find in the gap (6) count as at its edge. That passed our mark. As it's run here, 19 levels of single donors were 0.10 eV from measured ones on average, or 32% of their mean depth. It gave no value for 1 more, which may be the harder ones. The tests of the method as it's run here weren't blind: the calculation, and our rules for which values count, were refined after results on those cases had been seen, though nothing was fitted to them. With an earlier build of VASP, no larger supercell and the atoms held, a blind test missed our pass mark on 20 donors, whose depths were 0.13 eV from measured ones on average (59% of the mean depth)."}, "values": {"host_band_gap_eV": 2.31, "stable_charges": [1, 0], "further_charges_may_be_stable": true, "transition_levels": [{"charges": "+1/0", "above_valence_band_eV": 1.95, "below_conduction_band_eV": 0.35}], "capture_of_a_carrier": {"charge_before": 0, "captures": "hole", "zero_phonon_line_eV": 1.95, "relaxation_energy_eV": 0.11, "mean_phonon_energy_meV": null, "huang_rhys_factor": null, "classical_barrier_to_nonradiative_capture_eV": null, "emission_peak_if_radiative_eV": 1.84, "emission_width_at_300_K_eV": 0.18}}}, "DD-RSH-CAM": {"method": {"name": "DD-RSH-CAM supercell at one k-point, with the atoms relaxed from where r²SCAN left them after a search in PBEsol, and corrected for its size, with r²SCAN's changes of energy in a larger supercell of 96 atoms", "program": "Our DFT code, after the semilocal runs in VASP 6.6.1, with our own scripts for the search, the relaxations and the size correction", "known_error": "As it's run here, against 31 measured levels of 4d and 5d metals on a site (21 in Si or Ge), this method was 0.17 eV off on average, or 13% of the gap (32% at worst), and mostly too high, where guessing mid-gap is 25% off. Any that it didn't find in the gap (6) count as at its edge. That passed our mark. It gave no value for 2 more. As it's run here, 20 levels of single donors were 0.15 eV from measured ones on average, or 50% of their mean depth, and mostly too deep. The tests of the method as it's run here weren't blind: the calculation, and our rules for which values count, were refined after results on those cases had been seen, though nothing was fitted to them. With an earlier build of VASP, no larger supercell and the atoms held, a blind test missed our pass mark on 17 donors, whose depths were 0.19 eV from measured ones on average (79% of the mean depth)."}, "values": {"host_band_gap_eV": 2.46, "stable_charges": [1, 0], "further_charges_may_be_stable": true, "transition_levels": [{"charges": "+1/0", "above_valence_band_eV": 2.05, "below_conduction_band_eV": 0.41}], "capture_of_a_carrier": {"charge_before": 0, "captures": "hole", "zero_phonon_line_eV": 2.05, "relaxation_energy_eV": 0.12, "mean_phonon_energy_meV": null, "huang_rhys_factor": null, "classical_barrier_to_nonradiative_capture_eV": null, "emission_peak_if_radiative_eV": 1.94, "emission_width_at_300_K_eV": 0.18}}}}, "agreement": "The functionals r²SCAN, HSE06 and DD-RSH-CAM agree that this defect can turn positive (a donor level), and that it is stable at a charge of +1 and 0. A level counts here however deep it is, and needn't dope the crystal. Further charges may be stable in each. The one level that can be compared is (+1/0): r²SCAN, HSE06 and DD-RSH-CAM put it 81%, 84% and 83% of the way up their gaps, and differ by 3% of the gap. These results aren't independent: the hybrids start from r²SCAN's structures and spins, or from each other's, and try no other charge, and r²SCAN takes HSE06's band edges.", "formation_energy_from_the_elements_in_mid_gap": {"about": "The guest comes from its element at 0 K, and any atom that it replaces returns to its own, so no compound limits their chemical potentials. The Fermi level is in the middle of HSE06's gap, and each method has its own lowest charge there. The elements have r²SCAN's structures and magnetic orders in each method, but for weak moments and moves worth under 0.05 eV, and any change that r²SCAN found in a larger supercell is added in each. Unless it's noted otherwise, the r²SCAN and rev-vdW-DF2 values are VASP's, shifted by our DFT code's difference from it on single points in r²SCAN. The HSE06 value comes from the same code and supercells as its levels, with no dispersion forces. The rev-vdW-DF2 value comes from single points in VASP on r²SCAN's structures and spins, at each charge within 0.5 eV of the lowest in r²SCAN. HSE06's and rev-vdW-DF2's formation energies haven't been checked against measurements. HSE06's value rests on elemental Hf, and a hybrid is poorly suited to a metal with partly filled d bands.", "r²SCAN": {"program": "VASP, shifted towards our DFT code", "charge": 1, "energy_eV": 0.22}, "HSE06": {"program": "our DFT code", "charge": 1, "energy_eV": 0.33, "by_charge_with_fermi_level_at_valence_band_top_eV": {"+1": -0.82, "0": 1.13}}, "rev-vdW-DF2": {"program": "VASP, shifted towards our DFT code", "charge": 1, "energy_eV": 0.46}, "agreement": {"on_the_sign": "they agree", "spread_eV": 0.24, "spread_as_percent_of_the_mean_size": 71}}, "explaining_quantities": {"about": "These are for the first supercell, and the charges that came out stable, except those whose energy is only an estimate. Each functional relaxes from the last one's structure, and stops once it's predicted to gain under 8 meV more (16 in r²SCAN, after its first step), so distances may be a few hundredths of an Å off its own minimum, or still the last one's. One k-point can split bonds that should be equal, by as much as 6% for a soft centre in a narrow gap, and so a splitting of that size doesn't show a real distortion. A guest's move off its site may be false too. Orbitals are Kohn–Sham ones at the supercell's one k-point, which misses the band edges, and count from that functional's own valence-band top with no correction for the cell's charge, so they aren't transition levels. The nearest atoms needn't all be bonded.", "host_band_edges_on_r²SCAN's_structure_with_the_mean_potentials_aligned": {"r²SCAN": {"valence_band_top_eV": 0.0, "conduction_band_bottom_eV": 1.94}, "HSE06": {"valence_band_top_eV": -0.29, "conduction_band_bottom_eV": 2.02}}, "host_static_permittivity_in_r²SCAN_principal_values": [10.0, 10.0, 10.0], "r²SCAN": {"moments_and_shares": "within VASP's atomic spheres", "nearest_atoms_of_the_replaced_atom_Å": {"P": [2.37, 2.37, 2.37, 2.37]}, "by_charge": {"+1": {"nearest_atoms_Å": {"P": [2.5, 2.5, 2.5, 2.5]}, "guest_off_its_site_Å": 0.02, "largest_move_of_a_host_atom_Å": 0.14, "the_cell's_moment_μB": 0, "highest_filled_orbital": {"eV": -0.61, "percent_on_the_guest": 4}, "lowest_empty_orbital": {"eV": 1.88, "percent_on_the_guest": 76}}, "0": {"nearest_atoms_Å": {"P": [2.5, 2.5, 2.5, 2.5]}, "guest_off_its_site_Å": 0.01, "largest_move_of_a_host_atom_Å": 0.14, "percent_of_the_trapped_carrier_on_the_guest": 78}}}, "HSE06": {"moments_and_shares": "Hirshfeld's and Voronoi's, in our DFT code", "nearest_atoms_of_the_replaced_atom_Å": {"P": [2.37, 2.37, 2.37, 2.37]}, "by_charge": {"+1": {"no_atom_moved_in_this_functional": true, "nearest_atoms_Å": {"P": [2.5, 2.5, 2.5, 2.5]}, "guest_off_its_site_Å": 0.02, "largest_move_of_a_host_atom_Å": 0.14, "the_cell's_moment_μB": 0, "highest_filled_orbital": {"eV": -0.64, "percent_on_the_guest": 1}, "lowest_empty_orbital": {"eV": 2.37, "percent_on_the_guest": 41}}, "0": {"no_atom_moved_in_this_functional": true, "nearest_atoms_Å": {"P": [2.52, 2.52, 2.52, 2.52]}, "guest_off_its_site_Å": 0.01, "largest_move_of_a_host_atom_Å": 0.15, "the_cell's_moment_μB": 1, "moment_on_the_guest_μB": 0.58, "highest_filled_orbital": {"eV": 1.85, "percent_on_the_guest": 50}, "lowest_empty_orbital": {"eV": 2.66, "percent_on_the_guest": 14}}}}, "DD-RSH-CAM": {"moments_and_shares": "Hirshfeld's and Voronoi's, in our DFT code", "nearest_atoms_of_the_replaced_atom_Å": {"P": [2.38, 2.38, 2.38, 2.38]}, "by_charge": {"+1": {"nearest_atoms_Å": {"P": [2.48, 2.48, 2.49, 2.49]}, "guest_off_its_site_Å": 0.02, "largest_move_of_a_host_atom_Å": 0.11, "the_cell's_moment_μB": 0, "highest_filled_orbital": {"eV": -0.64, "percent_on_the_guest": 1}, "lowest_empty_orbital": {"eV": 2.56, "percent_on_the_guest": 38}}, "0": {"no_atom_moved_in_this_functional": true, "nearest_atoms_Å": {"P": [2.51, 2.51, 2.51, 2.51]}, "guest_off_its_site_Å": 0.01, "largest_move_of_a_host_atom_Å": 0.14, "the_cell's_moment_μB": 1, "moment_on_the_guest_μB": 0.57, "highest_filled_orbital": {"eV": 1.84, "percent_on_the_guest": 49}, "lowest_empty_orbital": {"eV": 2.83, "percent_on_the_guest": 13}}}}}, "structure": {"host": {"relaxed_in": "r²SCAN", "relaxed_by": "our DFT code", "cell": {"a": 5.473}, "sites": [["Ga", "1a", 0, 0, 0], ["Al", "3c", 0, 0.5, 0.5], ["P", "4e", 0.2502, 0.2502, 0.2502]], "starting_structure": "an ordered model of a disordered alloy, made by putting other elements into a structure from the Materials Project or the Crystallography Open Database and relaxing it with the learned potential PET-OMat"}, "defect_in_r²SCAN": {"supercell_vectors_Å": [[-5.473, -5.473, 5.473], [-5.473, 5.473, 5.473], [-5.473, 0.0, -10.945]], "the_16_nearest_atoms_from_the_guest_by_charge_Å": {"+1": [["P", 1.45, 1.44, 1.44], ["P", -1.45, 1.43, -1.45], ["P", 1.44, -1.46, -1.44], ["P", -1.44, -1.46, 1.44], ["Al", -2.77, 0.01, 2.76], ["Al", -0.01, 2.77, 2.77], ["Al", 2.77, 0.01, -2.77], ["Al", -2.78, 2.77, 0.01], ["Al", 0.02, 2.77, -2.78], ["Al", 2.79, 2.77, -0.02], ["Al", 0.03, -2.79, 2.77], ["Al", -2.77, -2.79, -0.03], ["Al", 2.78, -0.03, 2.78], ["Al", 2.77, -2.78, 0.02], ["Al", -0.03, -2.78, -2.78], ["Al", -2.78, -0.03, -2.78]], "0": [["P", 1.45, 1.45, 1.42], ["P", -1.44, 1.46, -1.43], ["P", -1.43, -1.48, 1.43], ["P", 1.43, -1.48, -1.43], ["Al", -2.74, -0.01, 2.74], ["Al", 2.75, -0.01, -2.74], ["Al", -2.75, -0.01, -2.75], ["Al", 2.76, -0.01, 2.75], ["Al", 0.01, 2.76, 2.76], ["Al", 0.0, 2.76, -2.77], ["Al", -2.78, 2.77, 0.0], ["Al", 0.01, -2.79, 2.76], ["Al", 0.0, -2.78, -2.77], ["Al", 2.79, 2.77, 0.0], ["Al", -2.77, -2.79, 0.0], ["Al", 2.78, -2.79, 0.0]]}}}, "notes": {"on all the methods": ["Charges from +1 to −3 were calculated, in a supercell of 48 atoms whose images lie 9.5 Å apart. There, at one mean-value k-point, away from Γ, VASP relaxed 30 defect structures with PBEsol, and then, with r²SCAN, the best at each charge that the defect held. A relaxation stops, often at its first step in the second functional, once it is predicted to gain under 4 meV more in the first or 8 meV in the second (16 after its first step), and that gain is counted. One that runs out of steps may have up to 50 meV left. The size correction (after Kumagai and Oba) uses a static permittivity of 10.0. Of the structures in PBEsol, 12 began from random distortions, at charges of +1, 0 and −1. Where PBEsol left other forms near the best there, the lowest few were relaxed in r²SCAN too. That stage found no clearly lower state that is counted.", "Only the nearest neighbours are listed, so longer bonds may be left out.", "Every value leaves out spin–orbit coupling, which in r²SCAN narrows the host's gap by 0.02 eV (1%). It is strong in the 5d shell of Hf, so any level or spin that involves that shell is less sure.", "The host was relaxed with its symmetry kept. On a coarser k-mesh that both codes took, VASP's gap with the supercell's PAW files differs from our DFT code's in HSE06 by +0.003 eV (+0.1%), and in DD-RSH-CAM by +0.009 eV (+0.4%).", "DD-RSH-CAM's share of exact exchange comes from the electronic permittivity in r²SCAN, and wasn't made self-consistent. Fitted to the screening in the random-phase approximation on r²SCAN's bands, its inverse range is 1.24 Å⁻¹.", "The search can still miss a lower structure. In 91 settled defects of a random sample, twelve further random starting structures at each charge that they held lowered the least energy at some Fermi level by over 0.1 eV in 11, in r²SCAN's first supercell. The median of those falls was 0.4 eV (17% of the gap), and the largest 1.9 eV. Counting unstable charges too, 27 of 424 states fell by over 0.1 eV. This record's values include no such further random structures.", "To scale any error here, 0.1 eV is 4.3% of this crystal's gap in HSE06. The tests and other runs of ours that the methods' notes cite mostly used earlier builds of the programs."], "on r²SCAN": ["Aligned by the mean electrostatic potential, HSE06's valence-band top lies 0.29 eV below r²SCAN's, and its conduction-band bottom 0.08 eV above r²SCAN's, whose gap is 1.94 eV with the supercell's settings. Unless it is said below, a deep level stays put while those edges move, so its depth changes by that edge's shift.", "With r²SCAN, VASP also relaxed the states that are stable or nearly so in a larger supercell, of 96 atoms whose images lie 13.4 Å apart, and corrected them likewise. That changed their energies by −0.02 eV at +1, 0.00 eV at 0 and −0.01 eV at 0 with the electron trapped. The results include those changes, while the structures and the relaxation that follows a capture are the first cell's. Any other charge takes the change of the nearest one that was repeated without a trapped carrier. Counting from the valence-band top, the first cell alone gave (+1/0) at 1.85 eV.", "At the level (+1/0) the electron is localised on a single Hf (one with 4 P neighbours). Its energy is taken from the orbital that it fills, in the distorted cell with that orbital empty, since r²SCAN would spread it out, and moves with the conduction-band bottom from r²SCAN to HSE06. It isn't known whether the defect can turn negative, since no starting structure put a second electron into the first one's distortion.", "At a charge of +1, it has 4 P at 2.50 Å, where Ga had 4 P at 2.37 Å. At a charge of 0 the defect has the localised electron. 78% of its orbital is on one Hf. The Hf's 4 bonds to P, of 2.50 Å, hardly change.", "These energies put the crystal 3 meV per atom above its competing phases of other formulas, which is within the functional's error, so it is taken as level with them, which narrows the chemical potentials' range or fixes them.", "At a charge of 0 the defect can capture a hole from the valence-band top, which frees 1.86 eV. The atoms then move, by 0.8 amu^½ Å in mass-weighted distance, and give 0.11 eV to phonons, so the emission peaks at 1.75 eV. Of that relaxation, 0.05 eV is the correction for the cell's size, mostly for the ions' polarisation beyond it. The motion and its forces are only those within the cell. They relax too little within the cell for the phonons' energy to be told from noise, but by a classical estimate the band is 0.17 eV wide at half its height at 300 K. As it came, that energy is 46 meV, for a Huang–Rhys factor of 2.3, which is only for information. The two states' parabolas cross 7.2 eV up, which is the classical barrier to capture without light. Any error in HSE06's gap passes into these energies. This isn't the light of a transition within Hf's own d or f shells, which wasn't calculated. With so little relaxation the barrier can't be told from noise either. In our tests of an earlier version of this method in GaN, emission peaks were 0.15 to 0.9 eV too low, or 4 to 26% of its gap.", "Where Hf has a partly filled d or f shell, its levels are less sure, since r²SCAN misplaces such a shell.", "With the Fermi level at the valence-band top, the formation energy is 8.49 eV at a charge of −2 and 11.88 eV at −3. By these runs those charges are never stable, and in a larger cell the defect may not keep them.", "The chemical potentials rest on energies at 0 K in r²SCAN, by our DFT code, of the elements, the host and any competing phases, each relaxed within its symmetry and searched for lower magnetic states in small cells. Those phases were picked from lists of known and predicted crystals by earlier calculations and learned potentials' estimates, so one may have been missed. Unmeasured cells that seem to be only the host with a little of the guest weren't counted.", "The formation energy depends only on the difference between the two chemical potentials, and other pairs may give the same."], "on HSE06": ["Our DFT code then relaxed the perfect cell and six of the defect's structures in HSE06, on the same lattice. The perfect cell's atoms hardly moved. The valence-band top and the gap of 2.31 eV are HSE06's by our DFT code for the crystal's own cell, whose atoms were relaxed likewise, but on a k-mesh and with its symmetry kept. That hardly changed the gap.", "At each structure's end our DFT code searched for a lower electronic state, with the net spin free. The atoms were held in that search, so it can miss a state that is lower only once they have moved. For the states that count it found none more than 0.03 eV lower.", "With r²SCAN, VASP also relaxed the states that are stable or nearly so in a larger supercell, of 96 atoms whose images lie 13.4 Å apart, and corrected them likewise. That changed their energies by −0.02 eV at +1 and −0.01 eV at 0. HSE06 wasn't run in that cell, and its energies at those charges are given the same changes. Any other charge takes the change of the nearest one that was repeated without a trapped carrier. Where its own electron is spread and not trapped, that state takes the change of the one without it.", "As the Fermi level rises through the gap, the defect's charge goes from +1 to 0. (+1/0) lies 1.95 eV above the valence-band top and 0.35 eV below the conduction-band bottom. No negative state was found to be stable in the gap (but no starting structure put a second electron into the first one's distortion).", "Counting from the valence-band top, the study from r²SCAN's energies, in the same gap, has (+1/0) at 1.86 eV. That study's energy at a charge of 0 isn't plain r²SCAN's, whose self-interaction tends to spread a carrier. The trapped electron's energy is taken from its orbital, as calculated in the same structure without that carrier.", "At a charge of +1, it has 4 P at 2.50 Å, where Ga had 4 P at 2.37 Å. At a charge of 0, with one unpaired electron and 58% of the atoms' spin on one Hf, it has 4 P at 2.52 Å, where Ga had 4 P at 2.37 Å.", "The defect's own relaxation in HSE06 gained 0.00 eV at +1, 0.00 eV at 0, 0.01 eV at −1, 0.01 eV at −2 and 0.01 eV at −3. With self-interaction taken out, the study in r²SCAN traps an electron 0.45 eV from the conduction-band bottom, at a charge of 0. Methods can differ by half an eV or more on such a carrier, even on one structure.", "At a charge of 0 the defect can capture a hole from the valence-band top, which frees 1.95 eV. The atoms then move, by 0.8 amu^½ Å in mass-weighted distance, and give 0.11 eV to phonons, so the emission peaks at 1.84 eV. Of that relaxation, 0.05 eV is the correction for the cell's size, mostly for the ions' polarisation beyond it. The motion and its forces are only those within the cell. They relax too little within the cell for the phonons' energy to be told from noise, but by a classical estimate the band is 0.18 eV wide at half its height at 300 K. As it came, that energy is 46 meV, for a Huang–Rhys factor of 2.5, which is only for information. The two states' parabolas cross 7.4 eV up, which is the classical barrier to capture without light. Any error in HSE06's gap passes into these energies. This isn't the light of a transition within Hf's own d or f shells, which wasn't calculated. With so little relaxation the barrier can't be told from noise either. This hybrid's light, as it's calculated here, wasn't checked against measurement.", "Where Hf has a partly filled d or f shell, its levels are less sure, since its starting structures and spins come from semilocal functionals, and a hybrid too can misplace such a shell."], "on DD-RSH-CAM": ["Our DFT code then relaxed the perfect cell and six of the defect's structures in DD-RSH-CAM, on the same lattice. The perfect cell's atoms moved by up to 0.01 Å, which gained 0.01 eV, and the defect's structures were given the same moves beforehand. The valence-band top and the gap of 2.46 eV are DD-RSH-CAM's by our DFT code for the crystal's own cell, whose atoms were relaxed likewise, but on a k-mesh and with its symmetry kept. That widened the gap by 0.01 eV. DD-RSH-CAM's share of exact exchange falls from 100% at short range to 13% at long range, which is the inverse of the crystal's electronic permittivity, and is half way between at 0.4 Å.", "At each structure's end our DFT code searched for a lower electronic state, with the net spin free. The atoms were held in that search, so it can miss a state that is lower only once they have moved. For the states that count it found none more than 0.03 eV lower.", "With r²SCAN, VASP also relaxed the states that are stable or nearly so in a larger supercell, of 96 atoms whose images lie 13.4 Å apart, and corrected them likewise. That changed their energies by −0.02 eV at +1 and −0.01 eV at 0. DD-RSH-CAM wasn't run in that cell, and its energies at those charges are given the same changes. Any other charge takes the change of the nearest one that was repeated without a trapped carrier. Where its own electron is spread and not trapped, that state takes the change of the one without it.", "As the Fermi level rises through the gap, the defect's charge goes from +1 to 0. (+1/0) lies 2.05 eV above the valence-band top and 0.41 eV below the conduction-band bottom. No negative state was found to be stable in the gap (but no starting structure put a second electron into the first one's distortion).", "Counting from the valence-band top, the study from r²SCAN's energies, in HSE06's gap of 2.3 eV, has (+1/0) at 1.86 eV. That puts (+1/0) 0.45 eV below HSE06's conduction-band bottom. That study's energy at a charge of 0 isn't plain r²SCAN's, whose self-interaction tends to spread a carrier. The trapped electron's energy is taken from its orbital, as calculated in the same structure without that carrier.", "At a charge of +1, it has 4 P at 2.49 Å, where Ga had 4 P at 2.38 Å. At a charge of 0, with one unpaired electron and 57% of the atoms' spin on one Hf, it has 4 P at 2.51 Å, where Ga had 4 P at 2.38 Å.", "The defect's own relaxation in DD-RSH-CAM gained 0.01 eV at +1, 0.00 eV at 0, 0.02 eV at −1, 0.01 eV at −2 and 0.01 eV at −3. With self-interaction taken out, the study in r²SCAN traps an electron 0.45 eV from the conduction-band bottom, at a charge of 0. Methods can differ by half an eV or more on such a carrier, even on one structure.", "At a charge of 0 the defect can capture a hole from the valence-band top, which frees 2.05 eV. The atoms then move, by 0.8 amu^½ Å in mass-weighted distance, and give 0.12 eV to phonons, so the emission peaks at 1.94 eV. Of that relaxation, 0.06 eV is the correction for the cell's size, mostly for the ions' polarisation beyond it. The motion and its forces are only those within the cell. They relax too little within the cell for the phonons' energy to be told from noise, but by a classical estimate the band is 0.18 eV wide at half its height at 300 K. As it came, that energy is 46 meV, for a Huang–Rhys factor of 2.5, which is only for information. The two states' parabolas cross 8.1 eV up, which is the classical barrier to capture without light. Any error in DD-RSH-CAM's gap passes into these energies. This isn't the light of a transition within Hf's own d or f shells, which wasn't calculated. With so little relaxation the barrier can't be told from noise either. This hybrid's light, as it's calculated here, wasn't checked against measurement.", "Where Hf has a partly filled d or f shell, its levels are less sure, since its starting structures and spins come from semilocal functionals, and a hybrid too can misplace such a shell."]}, "run_times": ["HSE06 single point, with a search for lower states, in our DFT code, 2 runs (48 atoms): 60 to 61 s each on 8 vCPUs (AMD EPYC, Intel Xeon).", "HSE06 relaxation, with a search for lower states, in our DFT code, 7 runs (48 atoms): 26 to 353 s each on 8 vCPUs (AMD EPYC, Intel Xeon).", "HSE06 band edges of the host in our DFT code (8 atoms): 6 s on 16 vCPUs (AMD EPYC).", "HSE06 relaxation of the host's own cell in our DFT code (8 atoms): 13 s on 8 vCPUs (AMD EPYC).", "HSE06 band edges of the host in our DFT code (8 atoms): 11 s on 8 vCPUs (AMD EPYC).", "DD-RSH-CAM single point, with a search for lower states, in our DFT code, 2 runs (48 atoms): 63 to 70 s each on 8 vCPUs (AMD EPYC).", "DD-RSH-CAM relaxation, with a search for lower states, in our DFT code, 7 runs (48 atoms): 40 to 702 s each on 8 vCPUs (AMD EPYC, Intel Xeon).", "DD-RSH-CAM band edges of the host in our DFT code (8 atoms): 5 s on 16 vCPUs (AMD EPYC).", "DD-RSH-CAM relaxation of the host's own cell in our DFT code (8 atoms): 17 s on 8 vCPUs (AMD EPYC).", "DD-RSH-CAM band edges of the host in our DFT code (8 atoms): 25 s on 8 vCPUs (Intel Xeon).", "HSE06 single point of a reference in our DFT code, 2 runs (2 to 4 atoms): 21 to 23 s each on 8 vCPUs (AMD EPYC).", "r²SCAN single point, with a search for lower states, in our DFT code, 3 runs (48 atoms): 22 to 37 s each on 8 vCPUs (AMD EPYC).", "r²SCAN single point of a reference in our DFT code, 2 runs (2 to 4 atoms): 5 to 6 s each on 8 vCPUs (AMD EPYC)."]}